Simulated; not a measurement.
{"formula": "Nb6Ru5Pt", "space_group": "C2/m", "property": "Bader charges", "method": {"name": "r²SCAN, with Bader's analysis of the density", "program": "our DFT code", "known_error": "In our tests on over 100 crystals, our DFT code's and VASP's mean charges of an element differed by 0.01 e in the median, and by about 0.3 e at most, in perchlorates, where our DFT code's match a calculation with all the electrons."}, "notes": ["Sites are numbered by element in the order of the structure's list, and are given only where an element's atoms differ by 0.05 e or more.", "A Bader charge is not an oxidation state: in a salt it's usually smaller, and in an alloy it also counts how the atoms share the space.", "Our own script averages the atoms' charges, and gives any maximum of the density on a bond between two like atoms of a non-metal or metalloid to those atoms.", "Electrons between the atoms, as in an electride, count as an atom's unless the density has a maximum there.", "The values leave out spin–orbit coupling."], "structure": {"cell": {"a": 13.652, "b": 6.095, "c": 4.636, "beta": 98.96}, "sites": [["Nb", "4g", 0, 0.2461, 0], ["Nb", "8j", 0.1628, 0.2457, 0.7116], ["Ru", "2c", 0, 0, 0.5], ["Ru", "4i", 0.1771, 0, 0.2149], ["Ru", "4i", 0.3275, 0, 0.7835], ["Pt", "2d", 0, 0.5, 0.5]], "relaxed_in": "r²SCAN", "starting_structure": "a calculated one from the Alexandria database"}, "values": {"mean_charges_e": {"Nb": 1.11, "Ru": -1.04, "Pt": -1.49}, "charges_of_unlike_sites_e": {"Nb1": 0.99, "Nb2": 1.18, "Ru1": -1.0, "Ru2": -1.08, "Ru3": -1.01}, "mean_basin_volumes_Å3": {"Nb": 13.3, "Ru": 18.2, "Pt": 20.1}}, "ground_state": {"method": "r²SCAN", "program": "our DFT code", "energy_above_hull_meV_per_atom": 66, "magnetic_order": "none"}, "run_times": {"this_property": ["Our DFT code, r²SCAN single point with Bader charges (12 atoms, 480 k-points): 31 s on 16 vCPUs (Intel Xeon)."]}}